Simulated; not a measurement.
{"formula": "Ba2BiMgO6", "space_group": "Fm-3m", "property": "optical response and colour of a metal", "method": {"name": "r²SCAN", "program": "dft", "known_error": "In our tests on 21 metals, its reflectance near 633 nm missed the measured one by 4 percentage points in the median, but by 19 to 28 in copper, TiN and AuAl₂, and in an earlier test by 38 in VN."}, "notes": ["The spectrum is that of independent particles, without local fields or spin–orbit coupling. The free electrons' damping isn't calculated, but taken as 0.1 eV. The transitions between bands are smeared by 0.1 eV, and their lifetimes, which would smooth peaks and dips, are left out.", "A reflectance is a flat surface's at normal incidence, and the colour is that of its mirror reflection in daylight. They and ε are means over polarisations. The film is free-standing and has that mean ε, and the sunlight is AM1.5G. The sphere is far smaller than the wavelength, and a value for a range is a mean over photon energy.", "These are the figures of the magnetic order that is given, and can change much with that order. The plasma energy and colour can be far off if the moments are false.", "The lowest plasmon is taken as the first energy at which ε₁ rises through zero with an ε₂ under 2, or under 5 if that zero is sharp. The strongest peak of energy loss can lie far higher.", "The remaining notes are on the crystal's structure and ground state.", "r²SCAN can give a metal moments that are too large, or that the real one lacks, and can choose the wrong order."], "caution": "The crystal's structure or ground state is in some doubt; see the notes after the results.", "values": {"unscreened_plasma_energy_of_free_electrons_eV": 1.53, "lowest_plasmon_eV": 1.21, "interband_onset_eV": null, "width_of_clear_window_above_plasmon_eV": 1.86, "reflectance_percent": {"450 nm": 11, "550 nm": 10, "633 nm": 6, "650 nm": 6}, "permittivity_at_633_nm": {"ε1": 2.8, "ε2": 0.14}, "interband_ε2": {"0.5 eV": 9.2, "0.75 eV": 2.6, "1 eV": 2.0, "1.25 eV": 0.85, "1.5 eV": 0.78, "2 eV": 0.1, "3 eV": 0.96, "5 eV": 0.46}, "colour_CIELAB": {"L*": 36, "a*": -5, "b*": -7, "C*": 9}, "sunlight_absorbed_by_an_opaque_piece_percent": 82, "daylight_through_a_10_nm_film_percent": 95, "absorption_of_a_small_sphere_in_water_um2_per_um3": {"400 to 700 nm": 2.8, "700 to 1350 nm": 11}, "mean_interband_ε2_from_800_to_2500_nm": 2.3}, "structure": {"cell": {"a": 8.344}, "sites": [["Ba", "8c", 0.25, 0.25, 0.25], ["Bi", "4a", 0, 0, 0], ["Mg", "4b", 0.5, 0.5, 0.5], ["O", "24e", 0.2503, 0, 0]], "relaxed_in": "r²SCAN", "starting_structure": "a calculated one from the Open Quantum Materials Database"}, "ground_state": {"method": "r²SCAN", "program": "dft", "energy_above_hull_meV_per_atom": 69, "magnetic_order": "ferromagnetic"}, "notes_on_the_results": {"notes": ["With the transitions between bands, the lowest plasmon lies at 1.21 eV, where the mean ε₁ rises through zero and ε₂, with the free electrons' part, is 1.0.", "Up to 8 eV, the mean ε₂ of the transitions between bands has a local peak of 1.6 at 4.0 eV. It is already over 1 at 0.3 eV, the lowest energy that is looked at, so no onset is given. But it falls under 1 higher up. Counting only energies below 5 eV, it stays there longest from 1.19 eV, and that stretch ends at 3.07 eV. It stays under 1 from the plasmon up to 3.07 eV, which is a clear window of 1.86 eV.", "Between 0.5 and 5 eV, a small sphere of it in water absorbs with its most prominent peak at 0.85 eV, where its cross-section for each volume is 31 μm² per μm³ and ε is −3.0 + 2.8i. The sphere's plasmon needs ε₁ near −3.5 and a small ε₂.", "The remaining notes are on the crystal's structure and ground state.", "The crystal's carriers and moments are those of holes in its anions' p bands. A functional without exact exchange spreads such holes too far, and so can a hybrid on the same symmetric structure. A real crystal would probably trap them, on single anions or in bonds between two, and not be a magnetic metal."]}, "run_times": {"this_property": ["r²SCAN single point with independent-particle optics (10 atoms, 9×9×9 k-mesh, 96 bands, k·p interpolation between the k-points, spin-polarised): 58 s on 4 vCPUs (AMD EPYC)."]}}